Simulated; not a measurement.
{"formula": "La2Pt3AgGa4", "space_group": "P-4m2", "property": "orbital make-up of the electronic states", "method": {"name": "r²SCAN, with Löwdin's projections of the states", "program": "our DFT code", "known_error": "In our tests on 61 crystals, our DFT code and VASP agreed within 0.05 eV on a centre and 1 point on a share nine times in ten, but another choice of orbitals often changes a share by 10 to 60% of itself, and typically moves a centre by 0.1 eV, or by 0.3 for an early metal's d and 0.7 for a metal's p."}, "notes": ["Our DFT code projects the states on free atoms' orbitals, made orthogonal by Löwdin's method, and our own script averages over energy, so counts and shares are approximate.", "A shell's centre is the mean energy of the middle 80% of its filled states, over all its element's atoms, and its marks are the means around their 10% and 90% points. Its count includes its share of the bonds, so a formally empty shell has one too.", "Energies are from the Fermi level, and states are counted down to −12 eV, or −17 for La 5d, Ga 4s and Ga 4p. A shell may have gaps between its marks, so its centre is a mean and needn't be a level. Weight in a distant band can pull a mark far out, and the centre too.", "Densities of states are of both spins, and are converged to about 5%, except beside narrow peaks and in dips. Those at the Fermi level are averaged over about 0.1 eV, so beside a steep edge they take in its tail.", "The rest of the states lies in shells that aren't named, such as most elements' outer s, or in no orbital, as between the atoms. Most metals' empty p shells aren't projected on, so their neighbours' counts and shares take in part of that weight.", "The d shell of La is wide enough to take in part of the neighbours' states, so its weight in the filled states and at the Fermi level can be too high.", "The f shell of La is empty in the free atom, so its count is mixed in from other states, and its weight in the filled states and at the Fermi level depends much on the projection.", "These states are calculated without spin–orbit coupling, which would split Pt 5d."], "structure": {"cell": {"a": 4.373, "c": 10.4}, "sites": [["La", "2g", 0, 0.5, 0.2584], ["Pt", "1a", 0, 0, 0], ["Pt", "2g", 0, 0.5, 0.6286], ["Ag", "1b", 0.5, 0.5, 0], ["Ga", "1c", 0.5, 0.5, 0.5], ["Ga", "1d", 0, 0, 0.5], ["Ga", "2g", 0, 0.5, 0.8677]], "relaxed_in": "r²SCAN", "starting_structure": "a calculated one from the Alexandria database"}, "values": {"filled_shells": {"La 5d": {"electrons_per_atom": 2.0, "centre_eV": -2.57, "lower_mark_eV": -7.0, "upper_mark_eV": -0.2}, "La 4f": {"electrons_per_atom": 0.2, "centre_eV": -1.88, "lower_mark_eV": -4.9, "upper_mark_eV": -0.2}, "Pt 5d": {"electrons_per_atom": 8.9, "centre_eV": -3.46, "lower_mark_eV": -5.0, "upper_mark_eV": -2.0}, "Ag 4d": {"electrons_per_atom": 9.7, "centre_eV": -5.36, "lower_mark_eV": -6.2, "upper_mark_eV": -4.0}, "Ga 4s": {"electrons_per_atom": 1.2, "centre_eV": -6.63, "lower_mark_eV": -8.7, "upper_mark_eV": -1.6}, "Ga 4p": {"electrons_per_atom": 2.2, "centre_eV": -2.98, "lower_mark_eV": -6.4, "upper_mark_eV": -0.3}}, "states_at_the_fermi_level_per_eV_per_atom": 0.59, "mean_states_per_eV_per_atom_in_ranges_from_the_fermi_level": {"−1.5 to 0 eV": 0.51, "−0.3 to 0 eV": 0.69, "0 to 0.3 eV": 0.51, "0 to 1.5 eV": 0.44}, "shares_at_the_fermi_level_percent": {"Ga 4p": 39, "La 5d": 31, "Pt 5d": 15, "Ga 4s": 3, "La 4f": 3, "Ag 4d": 2, "the rest": 8}, "states_at_the_fermi_level_per_eV_per_atom_of_its_element": {"La 5d": 0.91, "La 4f": 0.086, "Pt 5d": 0.29, "Ag 4d": 0.089, "Ga 4s": 0.048, "Ga 4p": 0.57}}, "ground_state": {"method": "r²SCAN", "program": "our DFT code", "energy_above_hull_meV_per_atom": 18, "magnetic_order": "none"}, "notes_on_the_results": {"notes": ["Within 1.5 eV of the Fermi level the density of states, per eV and atom and averaged over about 0.1 eV, is highest (0.76) at −0.30 eV. It stays above half of that from −1.13 to +0.93 eV. Within 1.5 eV of the Fermi level it is lowest (0.30) at the lower end of that range."]}, "run_times": {"this_property": ["Our DFT code, r²SCAN single point with density of states (10 atoms, 256 k-points, 1,575-point k-mesh for the density of states): 34 s on 16 vCPUs (AMD EPYC)."]}}